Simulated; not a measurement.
{"formula": "Sc2Mg3Al3", "space_group": "P-6m2", "property": "optical response and colour of a metal", "method": {"name": "r²SCAN", "program": "dft", "known_error": "In our tests on 21 metals, its reflectance near 633 nm missed the measured one by 4 percentage points in the median, but by 19 to 28 in copper, TiN and AuAl₂, and in an earlier test by 38 in VN."}, "notes": ["The spectrum is that of independent particles, without local fields or spin–orbit coupling. The free electrons' damping isn't calculated, but taken as 0.1 eV. The transitions between bands are smeared by 0.1 eV, and their lifetimes, which would smooth peaks and dips, are left out.", "A reflectance is a flat surface's at normal incidence, and the colour is that of its mirror reflection in daylight. They and ε are means over polarisations. The film is free-standing and has that mean ε, and the sunlight is AM1.5G. The sphere is far smaller than the wavelength, and a value for a range is a mean over photon energy. The dip is the lowest clear local minimum from 390 to 750 nm, and its place is only rough.", "The lowest plasmon is taken as the first energy at which ε₁ rises through zero with an ε₂ under 2, or under 5 if that zero is sharp. The strongest peak of energy loss can lie far higher. Over 8 eV ε₁ often grazes zero, so the plasmon can be many eV wide, and another zero could have counted. Its energy hasn't been tested against measurement."], "values": {"unscreened_plasma_energy_of_free_electrons_eV": 4.03, "least_unscreened_plasma_energy_over_polarisations_eV": 3.96, "polarisation_of_plasmon_and_onset": "none, as they are those of the mean ε", "lowest_plasmon_eV": 13.57, "interband_onset_eV": null, "reflectance_percent": {"450 nm": 55, "550 nm": 60, "633 nm": 62, "650 nm": 63}, "permittivity_at_633_nm": {"ε1": -6.7, "ε2": 25}, "dip_in_reflectance": {"wavelength_nm": 420, "reflectance_percent": 50}, "interband_ε2": {"0.5 eV": 37, "0.75 eV": 39, "1 eV": 38, "1.25 eV": 35, "1.5 eV": 36, "2 eV": 24, "3 eV": 13, "5 eV": 7.1}, "plasmonic_quality_−ε1/ε2_at_633_nm": 0.27, "colour_CIELAB": {"L*": 82, "a*": -1, "b*": 5, "C*": 5}, "sunlight_absorbed_by_an_opaque_piece_percent": 38, "daylight_through_a_10_nm_film_percent": 21, "width_of_hyperbolic_range_eV": 0.0, "absorption_of_a_small_sphere_in_water_um2_per_um3": {"400 to 700 nm": 16, "700 to 1350 nm": 4.1}, "mean_interband_ε2_from_800_to_2500_nm": 37}, "structure": {"cell": {"a": 6.117, "c": 4.81}, "sites": [["Sc", "1a", 0, 0, 0], ["Sc", "1d", "1/3", "2/3", 0.5], ["Mg", "3j", 0.5035, 0.4965, 0], ["Al", "3k", 0.8343, 0.1657, 0.5]], "relaxed_in": "r²SCAN", "starting_structure": "a calculated one from the Open Quantum Materials Database"}, "ground_state": {"method": "r²SCAN", "program": "dft", "energy_above_hull_meV_per_atom": 105, "magnetic_order": "none"}, "notes_on_the_results": {"notes": ["The free electrons' plasma energy is 4.03 eV (4.0 across c and 4.2 along c). The mean ε₁ first rises through zero at 0.75 eV, but with an ε₂ of 42 that is too damped to count as a plasmon. The lowest zero that is sharp, or has little loss, is the plasmon at 13.57 eV.", "The mean ε₂ of the transitions between bands is already over 1 at 0.3 eV, the lowest energy that is looked at, so no onset is given. A clear window, in which it stays under 1 just above the plasmon, is looked for only where the plasmon lies under 5 eV.", "The absorption of a small sphere of it in water has no strong, clear peak between 0.5 and 5 eV, but rises to 62 μm² per μm³ by 5 eV. The sphere's plasmon needs ε₁ near −3.5 and a small ε₂.", "From 0.68 eV to 1.09 eV, ε₁ is negative for one polarisation and positive for another, and that is the widest of several such stretches. But to count as hyperbolic it has to be larger in size than ε₂ in both, and no such range is 0.05 eV wide. Within that stretch it comes nearest at 0.80 eV, where ε is 7.9 + 45i across c and −9.4 + 41i along c."]}, "run_times": {"this_property": ["r²SCAN single point with independent-particle optics (8 atoms, 441 k-points, 88 bands, k·p interpolation between the k-points): 63 s on 4 vCPUs (Intel Xeon)."]}}